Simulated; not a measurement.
{"formula": "CsTmS2", "space_group": "P6_3/mmc", "property": "electronic permittivity and Born charges", "method": {"name": "HSE06 perturbation theory, with the ions held, on the structure from r²SCAN+rVV10", "program": "our DFT code", "known_error": "In our tests of HSE06 on 19 crystals without moments, the electronic permittivity was typically 2% from the measured one, and at worst 35% too low, but no tested crystal had 4f in the core."}, "notes": ["The indices and the reflectance, at normal incidence, hold well below the gap and above the vibrations, and the polarisability is by Clausius and Mossotti's relation. A single permittivity is a mean over directions, and the single index and the reflectance follow from the mean electronic permittivity. The principal indices are listed lowest first, and the birefringence is their spread.", "Tensors have x along a and y in the plane of a and b, and a Born tensor is that of the atom at its site's listed position, with a row for each direction of the field.", "The structure's stability wasn't tested in HSE06.", "The remaining notes are on the crystal's structure and ground state.", "Tm is calculated as trivalent, with its 4f electrons held in the core, so their moment and levels are left out. Its PAW file is pslibrary's, regenerated with an added f projector that was set by agreement with VASP.", "Tm's empty 4f level may really lie below the conduction band, and narrow the gap.", "The gap in r²SCAN+rVV10 is usually too narrow, unless a real 4f level lies inside it."], "values": {"electronic_permittivity": 4.54, "refractive_index": 2.13, "principal_refractive_indices": [2.072, 2.16, 2.16], "birefringence": 0.088, "reflectance_below_the_gap": 0.131, "electronic_polarisability_Å3_per_formula_unit": 14.3, "electronic_permittivity_tensor": [[4.67, 0, 0], [0, 4.67, 0], [0, 0, 4.29]], "born_charges_e": [{"site": "Cs", "mean": 1.42, "tensor": [[1.05, 0, 0], [0, 1.05, 0], [0, 0, 2.15]]}, {"site": "Tm", "mean": 3.44, "tensor": [[4.13, 0, 0], [0, 4.13, 0], [0, 0, 2.08]]}, {"site": "S", "mean": -2.43, "tensor": [[-2.59, 0, 0], [0, -2.59, 0], [0, 0, -2.11]]}]}, "structure": {"cell": {"a": 3.995, "c": 15.97}, "sites": [["Cs", "2c", "1/3", "2/3", 0.25], ["Tm", "2a", 0, 0, 0], ["S", "4f", "1/3", "2/3", 0.5905]], "relaxed_in": "r²SCAN+rVV10", "starting_structure": "a calculated one from the Materials Project"}, "ground_state": {"method": "r²SCAN+rVV10", "program": "our DFT code", "energy_above_hull_meV_per_atom": 0, "magnetic_order_without_4f_moments": "none"}, "run_times": {"this_property": ["Our DFT code, HSE06 single point (8 atoms, 16 k-points): 15 s on 16 vCPUs (Intel Xeon).", "Our DFT code, HSE06 DFPT permittivity and Born charges with their ground state (8 atoms, 16 k-points, 128-point k-mesh for the field's response in a reduced basis, 200-point k-mesh for the sum of the electric susceptibility, 9-point k-mesh for the exact exchange in that response): 9.0 min on 32 vCPUs (Intel Xeon).", "Together these used 4.9 vCPU-hours."]}}